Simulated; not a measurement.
{"formula": "K4HfSb2F14", "space_group": "P-1", "property": "Mössbauer parameters", "of": {"nucleus": "121Sb"}, "method": {"name": "r²SCAN", "program": "dft", "known_error": "In our tests its isomer shifts missed 16 measured ones by 0.5 mm/s on average, and its quadrupole couplings missed 83 measured ones of various elements, three of them Sb's, by 10% in the median."}, "notes": ["The parameters are for atoms at rest. Velocities are for the γ ray of 37.13 keV. The coupling is eQVzz, for the ground level's tabulated quadrupole moment Q of −543 mb (Stone, IAEA, INDC(NDS)-0833, 2021).", "The isomer shift is against InSb, from the density at the nucleus by a straight line that is fitted to the measured shifts of 16 sites. In our tests that line put InSb itself at +0.47 mm/s, and not at zero. How well it ranks similar crystals hasn't been tested.", "Spin–orbit coupling is left out, which can move the gradients at and beside Hf and Sb. In our tests it moved some heavy elements' by next to nothing, and Bi's in Bi₂Se₃ by over half.", "The remaining notes are on the crystal's structure and ground state.", "The gap of a halide in r²SCAN is typically 25 to 35% too narrow, by our tests."], "structure": {"cell": {"a": 6.73, "b": 7.464, "c": 7.608, "alpha": 92.51, "beta": 91.84, "gamma": 115.88}, "sites": [["K", "2i", 0.15, 0.2684, 0.583], ["K", "2i", 0.2857, 0.5538, 0.1435], ["Hf", "1a", 0, 0, 0], ["Sb", "2i", 0.3964, 0.813, 0.6885], ["F", "2i", 0.0636, 0.7685, 0.054], ["F", "2i", 0.0796, 0.6235, 0.6714], ["F", "2i", 0.1517, 0.1404, 0.2313], ["F", "2i", 0.2769, 0.9368, 0.4948], ["F", "2i", 0.283, 0.1303, 0.8775], ["F", "2i", 0.4019, 0.5722, 0.813], ["F", "2i", 0.4295, 0.6619, 0.4841]], "relaxed_in": "r²SCAN", "starting_structure": "a guess, made by putting other elements into another crystal's structure, and relaxing or resizing it with learned potentials"}, "values": {"sites": {"Sb": {"isomer_shift_mm_per_s": -5.64, "quadrupole_coupling_mm_per_s": 14.85, "Vzz_1e21_V_per_m2": -33.9, "asymmetry": 0.35, "Vzz_axis": "at 40° to its shortest bond (to F)"}}}, "ground_state": {"method": "r²SCAN", "program": "dft", "energy_above_hull_meV_per_atom": 0, "magnetic_order": "none"}, "notes_on_the_results": {"notes": ["By Löwdin's projections, Sb's valence shell holds 1.73 s and 1.54 p electrons, of which the p orbital along the axis of Vzz holds 0.69 electrons, and the two across it 0.42 each on average. These counts move charge from anions to cations, so they compare only between sites with like neighbours, and to about 0.03 electron. In our tests such counts followed large changes of a gradient, but not always those of about 10%. In a few test crystals an s electron was worth about −19 mm/s of shift, and a p electron +1."]}, "run_times": {"this_property": ["r²SCAN single point with electric field gradients (21 atoms, 120 k-points): 16 s on 16 vCPUs (Intel Xeon).", "r²SCAN single point (21 atoms, 120 k-points): 37 s on 16 vCPUs (Intel Xeon).", "Together these used 14 vCPU-minutes."]}}